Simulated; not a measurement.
{"formula": "NaInTe2", "space_group": "I4/mcm", "property": "relaxed structure and ground state", "method": {"name": "LDA", "program": "dft", "in_general": "The crystal is relaxed with density functional theory in a plane-wave PAW code, using LDA, the local density approximation, with spin. DFT starts from a learned potential's guess (PET-MAD or PET-OMat) where that lies near the starting structure, and from the starting structure too where the guess goes far. A few collinear magnetic orders are tried wherever a moment survives, and the relaxation keeps the starting symmetry unless such an order lowers it. All this is at 0 K, for perfectly ordered crystals, without zero-point energy, spin–orbit coupling, a Hubbard U or long-range dispersion forces.", "caveats": ["Spin–orbit coupling, which is left out, may narrow or close this gap. In our tests on 257 tellurides, pooled over methods from PBE and r²SCAN to hybrids and G₀W₀, it took 0.2 eV off the gap in the median, and up to 0.6.", "Its PAW files were made for PBE, and in tests two programs' LDA formation energies typically differed by 0.01 eV per atom, and by 0.02 in oxides."]}, "structure": {"cell": {"a": 8.108, "c": 7.034}, "sites": [["Na", "4a", 0, 0, 0.25], ["In", "4b", 0, 0.5, 0.25], ["Te", "8h", 0.1894, 0.6894, 0]], "relaxed_in": "LDA", "starting_structure": "a measured one from the Crystallography Open Database", "before_relaxation": {"space_group": "I4/mcm", "cell": {"a": 8.33, "c": 7.27}, "sites": [["Na", "4a", 0, 0, 0.25], ["In", "4b", 0, 0.5, 0.25], ["Te", "8h", 0.18, 0.68, 0]]}}, "values": {"volume_Å3_per_atom": 28.9, "density_g_per_cm3": 5.64, "formation_energy_eV_per_atom": -0.557, "band_gap_eV": 0.46, "least_direct_gap_eV": 0.65, "magnetic_order": "none"}, "measured": ["Measured at an unlisted temperature: a = 8.330 Å and c = 7.270 Å (Zeitschrift für Naturforschung B 27, 1308, 1972; COD 7222839). The relaxed volume is 8.3% smaller. In the measured cell, the relaxed fractional coordinates put every atom within 0.12 Å of its measured place."], "notes_on_the_results": {"notes": ["Relaxed NaInTe₂: space group I4/mcm, 8 atoms in the primitive cell, 28.90 Å³ per atom, 5.64 g/cm³", "Neighbours: Na has 8 Te at 3.43 Å. In has 4 Te at 2.79 Å [InTe₄ tetrahedron, angles 102 to 113°]. Te has 2 In at 2.79 Å (78° apart) and 4 Na at 3.43 Å. The shortest Na–Na distance is 3.52 Å and In–In 3.52 Å.", "Formation energy: −0.557 eV per atom, from bcc Na (space group Im-3m), tetragonal In (space group I4/mmm) and trigonal Te (space group P3_121).", "Magnetism: no moments survive from a start with parallel spins.", "Band gap (LDA): 0.46 eV, indirect, from a point near k = (0.18, 0.18, 0) to the zone-boundary point k = (1, 0, 0). The least direct gap is 0.65 eV, at the zone-boundary point k = (1, 0, 0). Spin–orbit coupling, which is left out, may narrow or close this gap. In our tests on 257 tellurides, pooled over methods from PBE and r²SCAN to hybrids and G₀W₀, it took 0.2 eV off the gap in the median, and up to 0.6. Here k is in the reciprocal axes of the conventional cell."]}, "run_times": {"this_calculation": ["LDA single point, 2 runs (8 atoms): 5 s (192 k-points) and 7 s (45 k-points, spin-polarised) on 4 vCPUs (AMD EPYC).", "LDA relaxation (8 atoms, 45 k-points, 5 steps): 5 s on 4 vCPUs (AMD EPYC).", "LDA single point with band energies, 3 runs (8 atoms, 5×5×5 k-mesh): from 4 s (bands at 16 k-points) to 6 s (bands at 59 k-points) on 4 vCPUs (AMD EPYC), summing to 14 s.", "Together these used 2.1 vCPU-minutes."]}}